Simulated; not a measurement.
{"formula": "Cu5O2(AsO4)2", "space_group": "P-1", "property": "Bader charges", "method": {"name": "r²SCAN, with Bader's analysis of the density", "program": "our DFT code", "known_error": "In our tests on over 100 crystals, our DFT code's and VASP's mean charges of an element differed by 0.01 e in the median, and by about 0.3 e at most, in perchlorates, where our DFT code's match a calculation with all the electrons."}, "notes": ["Sites are numbered by element in the order of the structure's list, and are given only where an element's atoms differ by 0.05 e or more.", "A Bader charge is not an oxidation state: in a salt it's usually smaller, and in an alloy it also counts how the atoms share the space.", "Our own script averages the atoms' charges, and gives any maximum of the density on a bond between two like atoms of a non-metal or metalloid to those atoms.", "The remaining notes are on the crystal's structure and ground state.", "r²SCAN can choose the wrong magnetic order, or give one to a crystal that really has none."], "caution": "The crystal's structure or ground state is in some doubt; see the notes after the results.", "values": {"mean_charges_e": {"Cu": 1.23, "As": 2.81, "O": -1.18}, "charges_of_unlike_sites_e": {"O1": -1.08, "O2": -1.2, "O3": -1.21, "O4": -1.18, "O5": -1.22}, "mean_basin_volumes_Å3": {"Cu": 10.2, "As": 7.7, "O": 13.0}}, "structure": {"cell": {"a": 5.133, "b": 6.236, "c": 6.3, "alpha": 100.51, "beta": 96.12, "gamma": 95.13}, "sites": [["Cu", "1a", 0, 0, 0], ["Cu", "2i", 0.1396, 0.6632, 0.2206], ["Cu", "2i", 0.2586, 0.1238, 0.5563], ["As", "2i", 0.4088, 0.6636, 0.7716], ["O", "2i", 0.0174, 0.9424, 0.2849], ["O", "2i", 0.1962, 0.436, 0.6655], ["O", "2i", 0.2838, 0.3902, 0.1508], ["O", "2i", 0.2924, 0.8079, 0.9912], ["O", "2i", 0.4215, 0.8164, 0.5723]], "relaxed_in": "r²SCAN", "starting_structure": "a calculated one from the Materials Project"}, "ground_state": {"method": "r²SCAN", "program": "our DFT code", "energy_above_hull_meV_per_atom": 15, "magnetic_order": "antiferromagnetic"}, "notes_on_the_results": {"notes": ["The remaining notes are on the crystal's structure and ground state.", "Without a U, the gap in r²SCAN of a compound with moments on an open d shell can be several times too narrow."]}, "run_times": {"this_property": ["Our DFT code, r²SCAN single point with Bader charges (34 atoms, 120 k-points, spin-polarised): 76 s on 16 vCPUs (AMD EPYC)."]}}